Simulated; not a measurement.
{"formula": "TlHg2InBr4", "space_group": "P1", "property": "spin–orbit splittings at the band edges", "method": {"name": "r²SCAN with spin–orbit coupling", "program": "dft", "known_error": "In our tests on 11 semiconductors with no atom heavier than tellurium, r²SCAN's split-off energies were typically 5% under the measured ones (in Carrier and Wei, arXiv:cond-mat/0403409), while its gaps are usually too narrow, and its spin splittings have had only one test against measurement (Sakano et al., arXiv:1205.3005)."}, "notes": ["The bands, and so the gap, were made self-consistent with spin–orbit coupling, with no atom moved.", "Coordinates of k are in the reciprocal axes of the conventional cell.", "The remaining notes are on the crystal's structure and ground state.", "Without spin–orbit coupling, the gap in r²SCAN+rVV10 of a halide of Tl or Pb is typically about 10% too narrow.", "With spin–orbit coupling a gap in r²SCAN+rVV10 is usually too narrow, so it needn't be nearer the real one than the gap without."], "caution": "The crystal's structure or ground state is in some doubt; see the notes after the results.", "structure": {"cell": {"a": 6.764, "b": 6.447, "c": 6.77, "alpha": 88.84, "beta": 98.7, "gamma": 113.58}, "sites": [["Tl", "1a", 0, 0, 0], ["Hg", "1a", 0.1728, 0.5286, 0.1751], ["Hg", "1a", 0.6833, 0.6655, 0.2776], ["In", "1a", 0.5467, 0.2675, 0.7203], ["Br", "1a", -0.1021, 0.3094, 0.6131], ["Br", "1a", 0.2079, -0.0149, 0.5125], ["Br", "1a", 0.55, 0.1221, 1.0733], ["Br", "1a", 0.5162, 0.6438, 0.7375]], "relaxed_in": "r²SCAN+rVV10", "starting_structure": "a calculated one from the Alexandria database"}, "values": {"r²SCAN_gap_without_the_coupling_eV": 1.99, "r²SCAN_gap_with_the_coupling_eV": 1.86, "valence_top_at": "near k = (0.02, 0.46, −0.52)", "conduction_bottom_at": "near k = (0.06, 0.11, 0.36)", "valence_spin_splitting_meV": 6, "valence_spin_splitting_coefficient_α_eV_Å": 0.12, "conduction_spin_splitting_meV": 72}, "ground_state": {"method": "r²SCAN+rVV10", "program": "dft", "energy_above_hull_meV_per_atom": 96, "magnetic_order": "none"}, "notes_on_the_results": {"notes": ["Without the coupling, neither edge is a threefold level that lies clear of the other bands, so no split-off energy is given.", "Spins at the valence edge: the band's two branches lie 6.0 meV apart. The edge lies 0.045 Å⁻¹ from the zone-boundary point k = (0, 0.5, −0.5), where time reversal makes them meet, and 1.8 meV higher than the band there. Near that point they part by 2αk, with a linear coefficient α of 0.12 eV Å roughly along [1 0 −3], 0.08 roughly along [2 2 1], and next to nothing at right angles to both. The edge's offset is partly in a direction with less splitting, and parts the levels only as 0.025 Å⁻¹ would at the largest α. The spins mix Rashba's pattern with Dresselhaus's. Their component along any one axis makes up at most 72% of their squared length, with each direction of k weighted by its splitting squared. Rashba's pattern makes up 85% of the spins' squared length, with the same weights.", "Spins at the conduction edge: the band's two branches lie 72 meV apart. The edge lies 0.194 Å⁻¹ from the zone-boundary point k = (0, 0, 0.5), where time reversal makes them meet, and 121 meV lower than the band there. That is more than the splitting, so the edge has been moved by something else, and no linear coefficient describes it. Close to that point the band's branches part by 2αk, with α of 1.18 eV Å roughly along [0 3 −1], 0.26 roughly along [1 1 2], and next to nothing at right angles to both, which doesn't count as the edge's.", "The remaining notes are on the crystal's structure and ground state.", "The crystal's relaxation moved far from the starting structure.", "Started from a learned potential's guess instead, DFT relaxes the crystal into another form, with space group P1 and 33.35 Å³ per atom, which is 4 meV per atom lower."]}, "run_times": {"this_property": ["r²SCAN single point (8 atoms, 48 k-points): 20 s on 4 vCPUs (Intel Xeon).", "r²SCAN single point (8 atoms, 150 k-points): 11 s on 16 vCPUs (Intel Xeon).", "r²SCAN single point with band energies (8 atoms, 48 k-points, bands at 144 k-points): 8 s on 16 vCPUs (AMD EPYC).", "r²SCAN single point with band energies (8 atoms, 48 k-points, bands at 39 k-points): 35 s on 4 vCPUs (Intel Xeon).", "r²SCAN+SOC single point with band energies (8 atoms, 48 k-points, with a search for the band edges over many further k-points): 54 s on 16 vCPUs (Intel Xeon).", "Together these used 23 vCPU-minutes."]}}